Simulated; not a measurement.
{"formula": "BaPb2Br6", "space_group": "P-31m", "property": "spin–orbit splittings at the band edges", "method": {"name": "r²SCAN with spin–orbit coupling", "program": "dft", "known_error": "In our tests on 11 semiconductors with no atom heavier than tellurium, r²SCAN's split-off energies were typically 5% under the measured ones (in Carrier and Wei, arXiv:cond-mat/0403409), while its gaps are usually too narrow, and its spin splittings have had only one test against measurement (Sakano et al., arXiv:1205.3005)."}, "notes": ["The bands, and so the gap, were made self-consistent with spin–orbit coupling, with no atom moved.", "The crystal has an inversion, which with time reversal keeps every level twofold, so no band's spins are split.", "The ground state's gap with the coupling is from another run, whose band edges were sought in another way.", "The remaining notes are on the crystal's structure and ground state.", "Without spin–orbit coupling, the gap in r²SCAN+rVV10 of a halide of Tl or Pb is typically about 10% too narrow.", "With spin–orbit coupling a gap in r²SCAN+rVV10 is usually too narrow, so it needn't be nearer the real one than the gap without."], "structure": {"cell": {"a": 7.66, "c": 6.871}, "sites": [["Ba", "1a", 0, 0, 0], ["Pb", "2d", "1/3", "2/3", 0.5], ["Br", "6k", 0.3551, 0, 0.2483]], "relaxed_in": "r²SCAN+rVV10", "starting_structure": "a calculated one, made by putting other elements into a structure from the Materials Project or the Crystallography Open Database and relaxing it with the learned potential PET-OMat"}, "values": {"r²SCAN_gap_without_the_coupling_eV": 3.67, "r²SCAN_gap_with_the_coupling_eV": 2.94, "valence_top_at": "A", "conduction_bottom_at": "A", "valence_spin_splitting_meV": 0, "valence_spin_splitting_coefficient_α_eV_Å": 0, "conduction_spin_splitting_meV": 0, "conduction_spin_splitting_coefficient_α_eV_Å": 0}, "ground_state": {"method": "r²SCAN+rVV10", "program": "dft", "energy_above_hull_meV_per_atom": 76, "magnetic_order": "none"}, "notes_on_the_results": {"notes": ["Without the coupling, the conduction edge at A has three levels within 603 meV. With it, the second pair of levels there lies 913 meV higher than the first, and the third 1.32 eV higher. The closest fit to one threefold level has a split-off energy of 984 meV. That doesn't count as a value, since levels so far apart may be unrelated, and fit by chance.", "Without the coupling, the valence edge isn't a threefold level that lies clear of the other bands, so it gets no split-off energy."]}, "run_times": {"this_property": ["r²SCAN single point, 2 runs (9 atoms): 4 s (36 k-points) and 6 s (150 k-points) on 4 vCPUs (AMD EPYC).", "r²SCAN single point with band energies, 2 runs (9 atoms, 36 k-points): 4 s (bands at 3 k-points) and 8 s (bands at 38 k-points) on 4 vCPUs (AMD EPYC).", "r²SCAN+SOC single point with band energies (9 atoms, 36 k-points, with a search for the band edges over many further k-points): 8 s on 16 vCPUs (Intel Xeon).", "Together these used 3.6 vCPU-minutes."]}}